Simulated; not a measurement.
{"formula": "La3Al4Si6", "space_group": "P-3m1", "property": "relaxed structure and formation energy", "method": {"name": "r²SCAN", "program": "dft", "known_error": "On alloys and other crystals with few anions or none in our tests, it missed measured formation enthalpies by 0.05 eV per atom and volumes by 1.5% on average. Its competing phases and elements may have used any of our builds. Put on one zero, their energies agreed within 0.13 meV per atom in nine of ten, but about one magnetic run in fifty ended in another state."}, "notes": ["A learned potential took the relaxation's first steps, and DFT finished it. No distortion of lower symmetry was looked for, except any that an order of spins or orbitals brings, so the crystal may be unstable against one.", "The hull is built from a list of measured and predicted phases of these elements, in the same method. Most of those were relaxed by a learned potential and then loosely by DFT, which in a few left the potential's cell as it was.", "The states at the Fermi level are averaged over about 0.1 eV.", "A label such as La1 counts that element's sites, in the structure's order.", "The formation energy is relative to double hcp La, fcc Al and diamond Si.", "Our list of phases has no other structure of this formula, so none was compared.", "The relaxed crystal is itself among the listed phases, one from the Materials Project."], "values": {"formation_energy_eV_per_atom": -0.523, "energy_above_hull_meV_per_atom": 1, "cohesive_energy_eV_per_atom": 4.69, "band_gap_eV": 0.0, "states_at_fermi_level_per_eV_per_atom": 0.34, "unenhanced_sommerfeld_coefficient_mJ_per_K2_per_mol_of_atoms": 0.81, "density_g_per_cm3": 4.07, "volume_Å3_per_atom": 21.76, "magnetic_order": "none", "dimensions_of_bonding": 3, "is_polar": false, "nearest_neighbours_Å": {"Si–Si": 2.42, "Al–Si": 2.51, "La–Si": 3.1}, "neighbours": {"La1": "6 Si at 3.10 Å and 6 Al at 3.56 Å", "La2": "9 Si (3 at 3.16, 3 at 3.17 and 3 at 3.24 Å) and 3 Al at 3.63 Å", "Al1 and Al2": "4 Si at 2.51 to 2.54 Å, 3 Al at 3.06 Å and 3 La at 3.56 to 3.63 Å", "Si1 and Si3": "4 Al at 2.51 to 2.54 Å and 3 La at 3.10 to 3.16 Å", "Si2": "3 Si at 2.42 Å and 6 La (3 at 3.17 and 3 at 3.24 Å)"}, "lowest_mixture_of_other_formulas": [{"formula": "LaAlSi2", "space_group": "P-3m1", "share_of_atoms": 0.615, "formation_energy_eV_per_atom": -0.564, "structure_is_from": "the Materials Project"}, {"formula": "LaAl2Si2", "space_group": "P-3m1", "share_of_atoms": 0.385, "formation_energy_eV_per_atom": -0.459, "structure_is_from": "the Materials Project"}], "energy_above_that_mixture_meV_per_atom": 1}, "structure": {"cell": {"a": 4.193, "c": 18.582}, "sites": [["La", "1a", 0, 0, 0], ["La", "2c", 0, 0, 0.3868], ["Al", "2d", "1/3", "2/3", 0.1406], ["Al", "2d", "1/3", "2/3", 0.7587], ["Si", "2d", "1/3", "2/3", 0.2775], ["Si", "2d", "1/3", "2/3", 0.503], ["Si", "2d", "1/3", "2/3", 0.8955]], "relaxed_in": "r²SCAN", "before_relaxation": {"source": "a calculated one from the Materials Project", "space_group": "P-3m1", "cell": {"a": 4.189, "c": 18.568}, "sites": [["La", "1a", 0, 0, 0], ["La", "2c", 0, 0, 0.3866], ["Al", "2d", "1/3", "2/3", 0.1407], ["Al", "2d", "1/3", "2/3", 0.7593], ["Si", "2d", "1/3", "2/3", 0.2774], ["Si", "2d", "1/3", "2/3", 0.5031], ["Si", "2d", "1/3", "2/3", 0.8956]]}}, "notes_on_the_results": {"notes": ["No lower state came from starting with parallel or opposed spins."]}, "run_times": {"relaxation_and_ground_state": ["The learned potential PET-MAD, first guess at the structure, which DFT may not use (13 atoms): 14 s on 4 vCPUs (AMD EPYC).", "r²SCAN single point, 7 runs (13 atoms): from 5 s (144 k-points, light settings) to 13 s (144 k-points, spin-polarised, light settings) on 4 vCPUs, summing to 64 s.", "r²SCAN single point, 2 runs: 9 s (13 atoms, 441 k-points) and 13 s (26 atoms, 72 k-points, spin-polarised, light settings) on 16 vCPUs (AMD EPYC).", "r²SCAN single point, 3 runs (26 atoms, spin-polarised, light settings): from 3 s (100 k-points) to 4 s (72 k-points) on one H100 GPU, summing to 10 s.", "r²SCAN relaxation (13 atoms, 162 k-points, 5 steps): 10 s on 16 vCPUs (AMD EPYC).", "r²SCAN single point with band energies (13 atoms, 225 k-points, bands at 115 k-points): 10 s on 16 vCPUs (AMD EPYC).", "Together these used 16 vCPU-minutes and 10 s of an H100."]}}